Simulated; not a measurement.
{"fragment": "cyclo[CH2CH2CH2CH2CH]", "formula": "C5H9", "face": "CoSi₂(111)", "about": "Part of a network of reactions for the thermal atomic layer deposition of CoSi2 on itself. The slab was cut from the crystal at rev-vdW-DF2's lattice (a = 5.349 Å), and is 10.7 Å thick, with its lowest 50% of atoms held and Si outermost. In rev-vdW-DF2 it had the lowest surface energy of 18 endings of 9 low-index faces that aren't polar, each in its smallest cell, at chemical potentials midway between those of the film's equilibria with its two neighbouring solids. In rev-vdW-DF2's tests of this slab with Cl, CO and an adatom, a finer k-mesh than the energies' moved an energy of adsorption by up to 0.02 eV (1.6%), a wider cell (where the site was the same) by 0.01 eV (1.2%), and more held layers by 0.09 eV (7.5%), where the percentages are of those energies' mean size.", "method": "Plane-wave PAW DFT. rev-vdW-DF2 made the structures and vibrations, from starts that learned potentials proposed, and r²SCAN+rVV10, optB88-vdW and RPBE are single points on those structures. optB88-vdW is close kin to rev-vdW-DF2, so their agreement shows little, and RPBE has no dispersion, so it binds large fragments too weakly. A star marks what is adsorbed. Each fragment is alone in its cell on a clean face, where a film that grows is crowded and rough. Energies are electronic, with no zero-point energy unless they say so. The slab is Co36Si72, with its lowest 54 atoms held, in a cell of 1.12 nm² by 30 Å, with a dipole correction. Its k-mesh is 2×2 shifted for structures and 3×3 shifted for energies, which are extrapolated from a Gaussian smearing of 0.2 eV. Each energy had a search for lower electronic states. rev-vdW-DF2's also tested for a magnet, and the other methods have spin only where it found one. Free molecules and solids were relaxed in rev-vdW-DF2 too, in cells and meshes of their own, and each method has one cutoff for them and the slab. Atoms count as bonded within 1.22 times the sum of their covalent radii plus 0.1 Å, and hollows of different stacking aren't told apart. Wavenumbers are with the slab held still, so by the reduced mass the stretch of a bond to one of its atoms is too low, by up to about half where that atom is much the lighter.", "search": "The learned potential PET-MAD relaxed 112 starts, which were made by docking it at random sites. It then tried 96 changes to the lowest. Another learned potential relaxed 144 more starts. DFT relaxed 4 of the proposed structures.", "known_errors": ["Against 9 binding energies of H, O and small molecules on Ru, Rh and Ir, derived from measurements, the mean absolute error was 0.33 eV (29% of the mean size) in rev-vdW-DF2, 0.49 (43%) in r²SCAN+rVV10, 0.33 (29%) in optB88-vdW and 0.29 (25%) in RPBE. In rev-vdW-DF2, all of them were too strong. RPBE's error is mostly that of NH₃ and two alkanes, which it binds too weakly or not at all. In rev-vdW-DF2, 7 differences between them of over 0.2 eV (0.61 on average) were 25% off, and 100% had the right sign. So rev-vdW-DF2 missed our pass mark (0.2 eV and 25%, with differences under 50% off and 85% right in sign). Trends between faces are barely tested. No measured case had a halogen, a precursor or a large ligand, or was on Mo or a compound.", "A random 75 early fragments were searched again, about three times as hard and from another seed. In rev-vdW-DF2 that found a state over 0.1 eV lower (3% of a mean formation energy) in 6 of them, by at most 0.8 eV. The larger ones among them had had about 50 to 65 starts on PET-MAD, where later ones have 112."], "formation_energy_eV": {"reaction": "5 CH4(g) → cyclo[CH2CH2CH2CH2CH]* + 5.5 H2(g)", "rev-vdW-DF2": 3.26, "r²SCAN+rVV10": 3.63, "optB88-vdW": 3.22, "RPBE": 4.75, "range": "1.53 eV, 41% of their mean size (0.41 eV without RPBE)", "signs": "agree"}, "in_rev-vdW-DF2": {"bonded": "C to 1 Si", "bonds_to_the_slab_Å": {"C1–Si(s)": [1.93]}, "own_bonds_Å": {"C1–C3": 1.56, "C3–C6": 1.53, "C6–C9": 1.53, "C1–C12": 1.55, "C9–C12": 1.53}, "bader_charge_e": -0.56, "bader_charges_e": {"C1": -0.6, "C3": 0.03, "C6": 0.04, "C9": 0.04, "C12": 0.03}, "work_function_eV": {"clean": 5.15, "with_it": 4.75}, "largest_move_of_a_slab_atom_Å": 0.08, "structure_Å": "C1 0.00 0.00 2.01; H2 -0.12 1.08 2.19; C3 -1.15 -0.79 2.69; H4 -1.72 -0.11 3.35; H5 -1.88 -1.22 1.98; C6 -0.46 -1.88 3.52; H7 -0.24 -2.76 2.89; H8 -1.07 -2.23 4.37; C9 0.86 -1.22 3.95; H10 0.67 -0.48 4.75; H11 1.61 -1.93 4.32; C12 1.31 -0.51 2.66; H13 2.03 0.31 2.84; H14 1.82 -1.25 2.01; Si(s) -0.01 -0.11 0.08"}, "run_times": ["a search for a fragment's poses with the learned potential PET-MAD (122 atoms): 992 s on 16 vCPUs (AMD EPYC).", "relaxations with a learned potential, and not DFT (122 atoms): 21 s on one shared H100.", "rev-vdW-DF2 relaxation of a slab, 5 runs (108 to 122 atoms): 32 to 393 s each on 16 vCPUs (AMD EPYC).", "rev-vdW-DF2 single point on a slab, with a search for lower electronic states, 3 runs (108 to 122 atoms): 27 to 494 s each on 16 vCPUs (AMD EPYC).", "r²SCAN+rVV10 single point on a slab, with a search for lower electronic states, 2 runs (108 to 122 atoms): 159 to 227 s each on 16 vCPUs (AMD EPYC).", "optB88-vdW single point on a slab, with a search for lower electronic states, 2 runs (108 to 122 atoms): 43 to 104 s each on 16 vCPUs (AMD EPYC).", "RPBE single point on a slab, with a search for lower electronic states, 2 runs (108 to 122 atoms): 38 to 76 s each on 16 vCPUs (AMD EPYC).", "rev-vdW-DF2 force constants of an adsorbate by finite differences in the DFT code, 3 runs (122 atoms): 585 to 749 s each on 16 vCPUs (AMD EPYC)."]}